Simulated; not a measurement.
{"formula": "Y2Ag2Au", "space_group": "I4/mmm", "property": "optical response and colour of a metal", "method": {"name": "r²SCAN", "program": "dft", "known_error": "In our tests on 21 metals, its reflectance near 633 nm missed the measured one by 4 percentage points in the median, but by 19 to 28 in copper, TiN and AuAl₂, and in an earlier test by 38 in VN."}, "notes": ["The spectrum is that of independent particles, without local fields or spin–orbit coupling. The free electrons' damping isn't calculated, but taken as 0.1 eV. The transitions between bands are smeared by 0.1 eV, and their lifetimes, which would smooth peaks and dips, are left out.", "A reflectance is a flat surface's at normal incidence, and the colour is that of its mirror reflection in daylight. They and ε are means over polarisations. The film is free-standing and has that mean ε, and the sunlight is AM1.5G. The sphere is far smaller than the wavelength, and a value for a range is a mean over photon energy. The dip is the lowest clear local minimum from 390 to 750 nm, and its place is only rough.", "r²SCAN puts the filled d bands of Ag and Au too high, so any transitions from them begin too low, in a true metal by some tenths of an eV.", "The lowest plasmon is taken as the first energy at which ε₁ rises through zero with an ε₂ under 2, or under 5 if that zero is sharp. The strongest peak of energy loss can lie far higher. Over 8 eV ε₁ often grazes zero, so the plasmon can be many eV wide, and another zero could have counted. Its energy hasn't been tested against measurement."], "structure": {"cell": {"a": 3.642, "c": 16.557}, "sites": [["Y", "4e", 0, 0, 0.3951], ["Ag", "4e", 0, 0, 0.2092], ["Au", "2a", 0, 0, 0]], "relaxed_in": "r²SCAN", "starting_structure": "a calculated one from the Alexandria database"}, "values": {"unscreened_plasma_energy_of_free_electrons_eV": 4.61, "least_unscreened_plasma_energy_over_polarisations_eV": 4.27, "polarisation_of_plasmon_and_onset": "across c", "lowest_plasmon_eV": 10.54, "interband_onset_eV": null, "reflectance_percent": {"450 nm": 41, "550 nm": 46, "633 nm": 53, "650 nm": 52}, "permittivity_at_633_nm": {"ε1": -2.6, "ε2": 15}, "dip_in_reflectance": {"wavelength_nm": 450, "reflectance_percent": 41}, "interband_ε2": {"0.5 eV": 30, "0.75 eV": 47, "1 eV": 16, "1.25 eV": 14, "1.5 eV": 15, "2 eV": 14, "3 eV": 9.5, "5 eV": 6.6}, "plasmonic_quality_−ε1/ε2_at_633_nm": 0.17, "colour_CIELAB": {"L*": 74, "a*": 4, "b*": 7, "C*": 8}, "sunlight_absorbed_by_an_opaque_piece_percent": 45, "daylight_through_a_10_nm_film_percent": 36, "width_of_hyperbolic_range_eV": 0.0, "absorption_of_a_small_sphere_in_water_um2_per_um3": {"400 to 700 nm": 21, "700 to 1350 nm": 8.3}, "mean_interband_ε2_from_800_to_2500_nm": 25}, "ground_state": {"method": "r²SCAN", "program": "dft", "energy_above_hull_meV_per_atom": 35, "magnetic_order": "none"}, "notes_on_the_results": {"notes": ["The free electrons' plasma energy is 4.61 eV (4.8 across c and 4.3 along c). The plasmon is given for light polarised across c, where the crystal conducts best. That polarisation's ε₁ first rises through zero at 1.51 eV, but with an ε₂ of 14 that is too damped to count as a plasmon. The lowest zero that is sharp, or has little loss, is the plasmon at 10.54 eV.", "Up to 8 eV, the mean ε₂ of the transitions between bands has local peaks of 52 at 0.7 eV and 6.9 at 5.5 eV. For light polarised across c, the ε₂ of the transitions between bands is already over 1 at 0.3 eV, the lowest energy that is looked at, so no onset is given. A clear window, in which it stays under 1 just above the plasmon, is looked for only where the plasmon lies under 5 eV.", "At 633 nm, depending on the polarisation, it reflects 54% across c and 51% along c, a contrast of 2 points by the unrounded values.", "The absorption of a small sphere of it in water has no strong, clear peak between 0.5 and 5 eV, but rises to 51 μm² per μm³ by 5 eV. The sphere's plasmon needs ε₁ near −3.5 and a small ε₂.", "From 5.64 eV to 6.37 eV, ε₁ is negative for one polarisation and positive for another, and that is the widest of several such stretches. But to count as hyperbolic it has to be larger in size than ε₂ in both, and no such range is 0.05 eV wide. Within that stretch it comes nearest at 6.23 eV, where ε is −0.99 + 6.5i across c and 1.1 + 7.2i along c."]}, "run_times": {"this_property": ["r²SCAN single point with independent-particle optics (5 atoms, 576 k-points, 83 bands, k·p interpolation between the k-points): 49 s on 4 vCPUs (AMD EPYC)."]}}